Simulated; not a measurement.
{"formula": "Fe4ZnAl5", "space_group": "Pmmm", "property": "magnetic moments under pressure", "method": {"name": "r²SCAN, from cells of slightly less and more volume with the shape and atoms relaxed, at 0 K", "program": "dft", "known_error": "In our tests of r²SCAN on three strongly magnetic metals, the net moment's fall with pressure was within 12% of the measured one in two of them, but three times too small in YFe₂, and in 29 crystals whose d ln m/d ln V was 1 or more, another meta-GGA found no magnetic order in half, and typically differed by a factor of two in the rest."}, "notes": ["The remaining notes are on the crystal's structure and ground state.", "r²SCAN puts the magnetic metals Cr, Fe and Co too low in energy beside many of their compounds, so one that has been made can seem unstable, most of all where that element is among its competing phases.", "r²SCAN can give a metal moments that are too large, or that the real one lacks, and can choose the wrong order."], "caution": "The crystal's structure or ground state is in some doubt; see the notes after the results.", "values": {"log_moment_slope_with_log_volume": 1.35, "hydrostatic_bulk_modulus_GPa": 124}, "structure": {"cell": {"a": 2.79, "b": 3.366, "c": 13.772}, "sites": [["Fe", "2q", 0, 0, 0.2012], ["Fe", "2q", 0, 0, 0.401], ["Zn", "1a", 0, 0, 0], ["Al", "1h", 0.5, 0.5, 0.5], ["Al", "2t", 0.5, 0.5, 0.1092], ["Al", "2t", 0.5, 0.5, 0.3017]], "relaxed_in": "r²SCAN", "starting_structure": "a calculated one from the Alexandria database"}, "ground_state": {"method": "r²SCAN", "program": "dft", "energy_above_hull_meV_per_atom": 68, "magnetic_order": "antiferromagnetic"}, "notes_on_the_results": {"notes": ["With 2% less and more volume (steps of 0.02 in ln V), and the shape and atoms relaxed, in the same magnetic order, the pressure changes by +2.59 and −2.38 GPa, which is a bulk modulus of 124 GPa. Each 1% of volume changes a by 0.26%, b by 0.50% and c by 0.24%.", "The integral of the spin density's size, which is 0.96 μB per atom, changes by −2.72% when squeezed and by +2.68% when stretched, so d ln m/d ln V is 1.35.", "The remaining notes are on the crystal's structure and ground state.", "The crystal's relaxation began in space group P4/mmm with 10 atoms in the primitive cell, and didn't keep that symmetry.", "Against the structure on which the magnetic orders were first compared, the lowest one's relaxation strains the crystal by up to 10.3%."]}, "run_times": {"this_property": ["r²SCAN relaxation in a fixed cell, 8 runs (20 atoms, 405 k-points, spin-polarised): from 25 s (1 step) to 55 s (4 steps) on 16 vCPUs (AMD EPYC), summing to 4.8 min."]}}